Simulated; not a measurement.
{"material": "amorphous Sb₂₃Te₃₉Se₃₈", "nominal_atomic_percent": {"Sb": 23.0, "Se": 38.0, "Te": 39.0}, "how_its_cells_were_made": "A learned potential (a NEP) cooled 6 melts of about 100 atoms (starting temperature 1200 K) at 0.7 to 2.1 K/ps, under 0.3 GPa, and another, PET-MAD, annealed them. VASP, in r²SCAN+rVV10 without spin, then relaxed each glass's atoms and volume at 0 K. The melts were cooled under a load, which was chosen to bring six trial glasses near their measured densities. So fast a quench leaves more disorder than a real glass has, and the composition may really crystallise or unmix.", "cell": "Number 6 of 6. One cell's values scatter about the glass's.", "atoms_in_the_cell": {"Sb": 24, "Se": 39, "Te": 40}, "structure": {"method": "A learned potential's quench, last relaxed in r²SCAN+rVV10 by our DFT code.", "cubic_cell_side_angstrom": 15.099, "positions_angstrom": {"Sb": [[5.55, 9.69, 8.78], [10.83, 14.22, 9.97], [6.79, 1.14, 9.11], [7.78, 13.63, 6.69], [9.3, 8.28, 9.93], [2.59, 10.03, 14.58], [10.0, 13.5, 4.06], [0.41, 9.78, 10.91], [10.65, 3.38, 11.57], [12.02, 11.53, 7.59], [4.96, 4.29, 0.3], [5.53, 11.44, 4.34], [6.72, 6.21, 7.92], [14.9, 7.25, 6.02], [1.26, 10.56, 7.08], [1.88, 4.7, 9.66], [13.88, 2.0, 9.94], [3.0, 1.19, 8.73], [5.45, 3.03, 6.07], [1.89, 13.47, 12.85], [2.5, 9.2, 3.03], [7.51, 1.68, 13.56], [13.08, 14.71, 2.46], [4.95, 4.17, 11.74]], "Se": [[0.68, 9.8, 1.34], [8.01, 2.5, 5.99], [14.03, 13.21, 0.53], [9.22, 12.32, 1.85], [6.09, 13.95, 3.84], [12.45, 12.68, 3.96], [8.89, 5.76, 9.42], [2.89, 12.68, 15.08], [7.65, 3.73, 0.05], [2.58, 10.63, 9.83], [4.71, 0.57, 10.62], [0.73, 6.28, 0.69], [11.03, 11.53, 9.98], [5.22, 0.57, 6.9], [9.11, 11.6, 5.57], [14.84, 9.6, 5.01], [4.41, 2.41, 13.6], [10.67, 2.09, 9.27], [0.12, 11.54, 12.86], [10.09, 1.38, 13.12], [1.36, 2.28, 10.79], [5.18, 6.06, 13.44], [5.47, 3.86, 8.55], [0.99, 8.16, 8.15], [5.53, 12.3, 6.83], [4.33, 9.06, 1.12], [4.35, 9.27, 6.5], [13.27, 3.33, 6.41], [1.85, 13.99, 8.64], [7.81, 13.66, 9.28], [7.42, 3.19, 11.44], [13.15, 3.08, 12.31], [6.89, 4.98, 3.59], [14.54, 5.52, 9.76], [5.32, 7.3, 9.82], [14.46, 11.68, 8.53], [3.03, 11.69, 3.77], [10.95, 1.85, 4.18], [11.44, 14.14, 7.43]], "Te": [[11.3, 4.38, 7.69], [13.62, 14.48, 10.85], [4.63, 12.17, 11.46], [11.96, 7.2, 6.74], [2.54, 3.65, 3.32], [13.06, 3.14, 0.9], [14.63, 5.83, 12.31], [1.86, 4.22, 14.75], [10.7, 12.45, 13.39], [3.59, 6.73, 6.31], [1.05, 1.33, 5.37], [12.65, 3.76, 3.8], [1.76, 4.19, 6.93], [14.85, 0.08, 14.23], [12.05, 8.44, 9.17], [4.95, 6.64, 3.87], [11.15, 6.76, 12.93], [8.65, 7.77, 13.45], [6.71, 13.53, 12.89], [6.44, 13.95, 1.3], [8.86, 4.88, 5.4], [1.7, 7.68, 12.42], [10.14, 14.24, 0.38], [1.13, 1.89, 1.32], [5.27, 9.81, 12.69], [14.91, 15.06, 7.49], [0.75, 14.59, 3.27], [11.48, 10.11, 0.42], [10.04, 8.32, 4.06], [9.19, 2.39, 2.29], [11.99, 7.84, 2.18], [3.98, 0.11, 0.94], [8.09, 9.07, 7.5], [8.09, 11.13, 13.3], [7.89, 9.07, 2.45], [4.93, 2.12, 2.7], [10.74, 4.49, 1.23], [7.87, 6.84, 0.88], [0.37, 5.73, 3.16], [13.03, 8.76, 13.75]]}}, "density": {"method": "The volume that VASP's r²SCAN+rVV10 gave after the learned potential's quench.", "known_error": "It was about 4% under the measured density in 32 chalcogenide glasses and films.", "g_per_cm3": 5.36}, "thermal_conductivity": {"method": "Calculated by the harmonic theory of Allen and Feldman, in r²SCAN+rVV10 without spin, by our plane-wave PAW DFT code. That relaxed the cell's atoms again at its volume, to 0.003 eV/Å, and found its force constants by perturbation theory, at 300 eV and Γ. They were interpolated to 4×4×4 wavevectors. The long-ranged forces of the Born charges are left out in this cell, where the filled and empty levels at that k-point, which may be a defect's, lie within 0.5 eV, and the levels there are smeared by 0.05 eV. A mode's diffusivity sums its couplings to the others by the heat flux, and we gave that sum's delta function a Gaussian's standard deviation of 0.28 meV, which is four spacings of the lower half of the modes. The modes have Bose–Einstein statistics, and the structure is frozen at every temperature. Anharmonicity, the long free paths of sound waves, any electrons' heat and a film's interfaces are left out.", "known_error": "It usually reads low, and it failed its check on changes. For about 35 chalcogenide glasses and films at room temperature, it gave a median of about 0.75 of the measured value, and 0.6 to 1.15 for eight in ten. Most bulk selenides read about 0.7, as did Ge₂Sb₂Te₅, the best-measured film, while one laboratory's films and two Te-rich glasses mostly read high. It followed the changes among bulk Ge–Ga–Se glasses, but among like tellurides it did worse than assuming none. Other temperatures are unchecked, and many such glasses soften or crystallise below 600 K.", "at_300_k_w_per_m_k": 0.136, "along_x_y_and_z_at_300_k_w_per_m_k": [0.136, 0.14, 0.132], "by_temperature_w_per_m_k": {"100 K": 0.127, "150 K": 0.132, "200 K": 0.134, "250 K": 0.136, "300 K": 0.136, "400 K": 0.137, "500 K": 0.137, "600 K": 0.137}}, "notes_on_the_results": {"remarks": ["1 of the 6 melts showed Bragg peaks at first, and ended amorphous only when cooled again, faster."]}, "run_times": ["r²SCAN+rVV10 relaxation, perturbation theory and Allen–Feldman sums in our DFT code (103 atoms): 3,013 s on 16 vCPUs (AMD EPYC)."]}